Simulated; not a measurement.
{"series": "Ions by the loss of OEt from Nb(OEt)ₙ, in the gas", "what_changes": "the number of OEt ligands, n", "about": "These values are gathered from the members' own records, and the series may have further members that aren't given here. A pair of members is compared in the methods that have both. The methods disagree on it if two put it in opposite orders, each by more than any stated margin, and it's otherwise too close to tell if one is within that margin. Signs are counted likewise. A percentage is null where the mean size is within the margin. Agreement between methods doesn't show that they're right.", "quantities": [{"quantity": "the threshold at 0 K of dissociative attachment, with the electron on what is lost, in eV", "methods_and_checks": ["A threshold is the least energy that an electron has to bring for the parts at rest, with no barrier or resonance calculated, and a negative one means that the step gives out energy. Single points in PySCF, in a triple-zeta basis with diffuse functions (quadruple zeta for CCSD(T)), on ωB97X-D3(BJ) structures, with a shared spin–orbit shift and, unless the value is vertical, zero-point energy. A member may never have been made. Each ion has the lowest form that any start reached. Other isomers weren't searched for, and may lie lower. Thresholds of attachment aren't checked against measurements."], "members": [{"member": "e⁻ + Nb(OEt) → Nb + OEt⁻", "ωB97M-V": 2.57, "PBE0-D3(BJ)": 2.55, "r²SCAN-D4": 2.56, "B2GP-PLYP-D3(BJ)": 2.72, "CCSD(T)": 2.67}, {"member": "e⁻ + Nb(OEt)2 → Nb(OEt) + OEt⁻", "ωB97M-V": 3.54, "PBE0-D3(BJ)": 3.49, "r²SCAN-D4": 3.41, "B2GP-PLYP-D3(BJ)": 3.74, "CCSD(T)": 3.73}, {"member": "e⁻ + Nb(OEt)3 → Nb(OEt)2 + OEt⁻", "ωB97M-V": 2.65, "PBE0-D3(BJ)": 2.34, "r²SCAN-D4": 2.3, "B2GP-PLYP-D3(BJ)": 2.66}, {"member": "e⁻ + Nb(OEt)4 → Nb(OEt)3 + OEt⁻", "ωB97M-V": 2.19, "PBE0-D3(BJ)": 2.38, "r²SCAN-D4": 2.44, "B2GP-PLYP-D3(BJ)": 2.27}, {"member": "e⁻ + Nb(OEt)5 → Nb(OEt)4 + OEt⁻", "ωB97M-V": 2.22, "PBE0-D3(BJ)": 2.2, "r²SCAN-D4": 2.34, "B2GP-PLYP-D3(BJ)": 2.44}], "agreement": {"margin": 0.05, "all methods": {"on_each_member's_sign": {"agree": 5, "disagree": 0}, "on_each_pair's_order": {"agree": 6, "disagree": 3, "too_close_to_tell": 1}}, "PBE0-D3(BJ) against ωB97M-V": {"on_each_member's_sign": {"agree": 5, "disagree": 0}, "on_each_pair's_order": {"agree": 7, "disagree": 1, "too_close_to_tell": 2}, "mean_difference": -0.042, "mean_absolute_difference_as_percent_of_the_mean_size": 4.5, "mean_absolute_difference_in_changes_between_members_as_percent_of_their_mean_size": 32.9}, "r²SCAN-D4 against ωB97M-V": {"on_each_member's_sign": {"agree": 5, "disagree": 0}, "on_each_pair's_order": {"agree": 6, "disagree": 2, "too_close_to_tell": 2}, "mean_difference": -0.024, "mean_absolute_difference_as_percent_of_the_mean_size": 6.5, "mean_absolute_difference_in_changes_between_members_as_percent_of_their_mean_size": 46.3}, "B2GP-PLYP-D3(BJ) against ωB97M-V": {"on_each_member's_sign": {"agree": 5, "disagree": 0}, "on_each_pair's_order": {"agree": 8, "disagree": 1, "too_close_to_tell": 1}, "mean_difference": 0.132, "mean_absolute_difference_as_percent_of_the_mean_size": 5.0, "mean_absolute_difference_in_changes_between_members_as_percent_of_their_mean_size": 17.3}, "CCSD(T) against ωB97M-V": {"on_each_member's_sign": {"agree": 2, "disagree": 0}, "on_each_pair's_order": {"agree": 1, "disagree": 0}, "mean_difference": 0.145, "mean_absolute_difference_as_percent_of_the_mean_size": 4.7, "mean_absolute_difference_in_changes_between_members_as_percent_of_their_mean_size": 9.3}}}, {"quantity": "the threshold at 0 K of dissociative ionisation, in eV", "methods_and_checks": ["A threshold is the least energy that an electron has to bring for the parts at rest, with no barrier or resonance calculated, and a negative one means that the step gives out energy. Single points in PySCF, in a triple-zeta basis with diffuse functions (quadruple zeta for CCSD(T)), on ωB97X-D3(BJ) structures, with a shared spin–orbit shift and, unless the value is vertical, zero-point energy. A member may never have been made. Each ion has the lowest form that any start reached. Other isomers weren't searched for, and may lie lower. The check that follows covers only the members that are marked as within it. On 16 measured thresholds of dissociative ionisation (of halomethanes, three hydrides and three carbonyls), ωB97M-V is off by a mean of 0.25 eV (2.1%), which passes the limit of 3% that was set beforehand, as do its trends."], "members": [{"member": "e⁻ + Nb(OEt) → Nb⁺ + OEt + 2 e⁻", "note": "ωB97M-V is 0.38 eV from CCSD(T) for this value, so the main value is unsure. One determinant may give only part of the spin–orbit lowering of the free Nb⁺, so thresholds that produce it may be too high. Its own record has more doubts.", "ωB97M-V": 10.7, "PBE0-D3(BJ)": 10.89, "r²SCAN-D4": 11.13, "B2GP-PLYP-D3(BJ)": 10.99, "CCSD(T)": 11.08}, {"member": "e⁻ + Nb(OEt)2 → Nb(OEt)⁺ + OEt + 2 e⁻", "note": "OEt keeps 1 imaginary mode, of up to 64i cm⁻¹, which pushing the atoms that way didn't remove.", "ωB97M-V": 11.06, "PBE0-D3(BJ)": 11.02, "r²SCAN-D4": 11.0, "B2GP-PLYP-D3(BJ)": 11.21, "CCSD(T)": 11.32}, {"member": "e⁻ + Nb(OEt)3 → Nb(OEt)2⁺ + OEt + 2 e⁻", "note": "OEt keeps 1 imaginary mode, of up to 64i cm⁻¹, which pushing the atoms that way didn't remove.", "ωB97M-V": 10.65, "PBE0-D3(BJ)": 10.31, "r²SCAN-D4": 10.25, "B2GP-PLYP-D3(BJ)": 10.7}, {"member": "e⁻ + Nb(OEt)4 → Nb(OEt)3⁺ + OEt + 2 e⁻", "note": "OEt keeps 1 imaginary mode, of up to 64i cm⁻¹, which pushing the atoms that way didn't remove.", "ωB97M-V": 9.38, "PBE0-D3(BJ)": 9.22, "r²SCAN-D4": 9.18, "B2GP-PLYP-D3(BJ)": 9.3}, {"member": "e⁻ + Nb(OEt)5 → Nb(OEt)4⁺ + OEt + 2 e⁻", "note": "OEt keeps 1 imaginary mode, of up to 64i cm⁻¹, which pushing the atoms that way didn't remove.", "ωB97M-V": 8.61, "PBE0-D3(BJ)": 8.39, "r²SCAN-D4": 8.51, "B2GP-PLYP-D3(BJ)": 8.59}], "agreement": {"margin": 0.05, "all methods": {"on_each_member's_sign": {"agree": 5, "disagree": 0}, "on_each_pair's_order": {"agree": 8, "disagree": 1, "too_close_to_tell": 1}}, "PBE0-D3(BJ) against ωB97M-V": {"on_each_member's_sign": {"agree": 5, "disagree": 0}, "on_each_pair's_order": {"agree": 9, "disagree": 0, "too_close_to_tell": 1}, "mean_difference": -0.114, "mean_absolute_difference_as_percent_of_the_mean_size": 1.9, "mean_absolute_difference_in_changes_between_members_as_percent_of_their_mean_size": 19.9}, "r²SCAN-D4 against ωB97M-V": {"on_each_member's_sign": {"agree": 5, "disagree": 0}, "on_each_pair's_order": {"agree": 8, "disagree": 1, "too_close_to_tell": 1}, "mean_difference": -0.066, "mean_absolute_difference_as_percent_of_the_mean_size": 2.4, "mean_absolute_difference_in_changes_between_members_as_percent_of_their_mean_size": 28.9}, "B2GP-PLYP-D3(BJ) against ωB97M-V": {"on_each_member's_sign": {"agree": 5, "disagree": 0}, "on_each_pair's_order": {"agree": 9, "disagree": 0, "too_close_to_tell": 1}, "mean_difference": 0.078, "mean_absolute_difference_as_percent_of_the_mean_size": 1.2, "mean_absolute_difference_in_changes_between_members_as_percent_of_their_mean_size": 14.6}, "CCSD(T) against ωB97M-V": {"on_each_member's_sign": {"agree": 2, "disagree": 0}, "on_each_pair's_order": {"agree": 1, "disagree": 0}, "mean_difference": 0.32, "mean_absolute_difference_as_percent_of_the_mean_size": 2.9, "mean_absolute_difference_in_changes_between_members_as_percent_of_their_mean_size": 33.3}}}, {"quantity": "the threshold at 0 K of dissociative attachment, with the electron on what remains, in eV", "methods_and_checks": ["A threshold is the least energy that an electron has to bring for the parts at rest, with no barrier or resonance calculated, and a negative one means that the step gives out energy. Single points in PySCF, in a triple-zeta basis with diffuse functions (quadruple zeta for CCSD(T)), on ωB97X-D3(BJ) structures, with a shared spin–orbit shift and, unless the value is vertical, zero-point energy. A member may never have been made. Each ion has the lowest form that any start reached. Other isomers weren't searched for, and may lie lower. Thresholds of attachment aren't checked against measurements."], "members": [{"member": "e⁻ + Nb(OEt) → Nb⁻ + OEt", "note": "One determinant may give only part of the spin–orbit lowering of the free Nb⁻, so thresholds that produce it may be too high. OEt keeps 1 imaginary mode, of up to 64i cm⁻¹, which pushing the atoms that way didn't remove.", "ωB97M-V": 3.41, "PBE0-D3(BJ)": 3.52, "r²SCAN-D4": 3.59, "B2GP-PLYP-D3(BJ)": 3.65, "CCSD(T)": 3.47}, {"member": "e⁻ + Nb(OEt)2 → Nb(OEt)⁻ + OEt", "note": "In the reference determinant of B2GP-PLYP-D3(BJ), Nb(OEt)⁻ is a mixture of spins (⟨S²⟩ is 4.06, against 3.75 for a pure quartet), which makes B2GP-PLYP-D3(BJ) less sure. OEt keeps 1 imaginary mode, of up to 64i cm⁻¹, which pushing the atoms that way didn't remove.", "ωB97M-V": 4.37, "PBE0-D3(BJ)": 4.46, "r²SCAN-D4": 4.44, "B2GP-PLYP-D3(BJ)": 4.73, "CCSD(T)": 4.55}, {"member": "e⁻ + Nb(OEt)3 → Nb(OEt)2⁻ + OEt", "note": "In the reference determinant of B2GP-PLYP-D3(BJ), Nb(OEt)2⁻ is a mixture of spins (⟨S²⟩ is 2.29, against 2.00 for a pure triplet), which makes B2GP-PLYP-D3(BJ) less sure. OEt keeps 1 imaginary mode, of up to 64i cm⁻¹, which pushing the atoms that way didn't remove.", "ωB97M-V": 3.61, "PBE0-D3(BJ)": 3.49, "r²SCAN-D4": 3.55, "B2GP-PLYP-D3(BJ)": 3.87}, {"member": "e⁻ + Nb(OEt)4 → Nb(OEt)3⁻ + OEt", "note": "In the reference determinant of B2GP-PLYP-D3(BJ), Nb(OEt)3⁻ is a mixture of spins (⟨S²⟩ is 1.25, against 0.75 for a pure doublet), which makes B2GP-PLYP-D3(BJ) less sure. OEt keeps 1 imaginary mode, of up to 64i cm⁻¹, which pushing the atoms that way didn't remove.", "ωB97M-V": 3.74, "PBE0-D3(BJ)": 3.73, "r²SCAN-D4": 3.75, "B2GP-PLYP-D3(BJ)": 4.03}, {"member": "e⁻ + Nb(OEt)5 → Nb(OEt)4⁻ + OEt", "note": "OEt keeps 1 imaginary mode, of up to 64i cm⁻¹, which pushing the atoms that way didn't remove.", "ωB97M-V": 3.12, "PBE0-D3(BJ)": 3.27, "r²SCAN-D4": 3.38, "B2GP-PLYP-D3(BJ)": 3.51}], "agreement": {"margin": 0.05, "all methods": {"on_each_member's_sign": {"agree": 5, "disagree": 0}, "on_each_pair's_order": {"agree": 9, "disagree": 0, "too_close_to_tell": 1}}, "PBE0-D3(BJ) against ωB97M-V": {"on_each_member's_sign": {"agree": 5, "disagree": 0}, "on_each_pair's_order": {"agree": 9, "disagree": 0, "too_close_to_tell": 1}, "mean_difference": 0.044, "mean_absolute_difference_as_percent_of_the_mean_size": 2.6, "mean_absolute_difference_in_changes_between_members_as_percent_of_their_mean_size": 23.3}, "r²SCAN-D4 against ωB97M-V": {"on_each_member's_sign": {"agree": 5, "disagree": 0}, "on_each_pair's_order": {"agree": 9, "disagree": 0, "too_close_to_tell": 1}, "mean_difference": 0.092, "mean_absolute_difference_as_percent_of_the_mean_size": 3.2, "mean_absolute_difference_in_changes_between_members_as_percent_of_their_mean_size": 28.6}, "B2GP-PLYP-D3(BJ) against ωB97M-V": {"on_each_member's_sign": {"agree": 5, "disagree": 0}, "on_each_pair's_order": {"agree": 10, "disagree": 0}, "mean_difference": 0.308, "mean_absolute_difference_as_percent_of_the_mean_size": 8.4, "mean_absolute_difference_in_changes_between_members_as_percent_of_their_mean_size": 14.1}, "CCSD(T) against ωB97M-V": {"on_each_member's_sign": {"agree": 2, "disagree": 0}, "on_each_pair's_order": {"agree": 1, "disagree": 0}, "mean_difference": 0.12, "mean_absolute_difference_as_percent_of_the_mean_size": 3.1, "mean_absolute_difference_in_changes_between_members_as_percent_of_their_mean_size": 12.5}}}]}